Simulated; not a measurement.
{"formula": "ZrTiPd4", "space_group": "Cmcm", "property": "plasma frequency and Fermi velocity", "method": {"name": "r²SCAN", "program": "The DFT code and BoltzTraP2 26.3.1", "known_error": "In our tests on 28 metals, its plasma frequencies missed the measured ones by 13% in the median and were mostly too high, most of all in the magnets Fe and FeSn, at 1.7 and 2.6 times the measured."}, "notes": ["BoltzTraP2 interpolated the bands from 484 irreducible k-points. The sums over the Fermi surface are at 300 K, without spin–orbit coupling. The plasma frequency is Drude's, unscreened. All electrons are taken to have one mean free path λ, which isn't calculated. Correlations that make electrons heavier are left out."], "structure": {"cell": {"a": 3.992, "b": 12.23, "c": 7.871}, "sites": [["Zr", "4c", 0, 0.1786, 0.25], ["Ti", "4c", 0, 0.4784, 0.25], ["Pd", "4a", 0, 0, 0], ["Pd", "4c", 0, 0.8386, 0.25], ["Pd", "8f", 0, 0.3401, 0.5094]], "relaxed_in": "r²SCAN", "starting_structure": "a calculated one from the Alexandria database"}, "values": {"plasma_frequency_eV": 2.61, "rms_fermi_velocity_1e5_m_per_s": 2.37, "resistivity_times_mean_free_path_1e-16_ohm_m2": 20.3, "lowest_plasma_frequency_eV": 2.23, "highest_plasma_frequency_eV": 3.04, "resistivity_times_mean_free_path_along_best_axis_1e-16_ohm_m2": 17.1, "resistivity_times_mean_free_path_along_worst_axis_1e-16_ohm_m2": 26.2}, "ground_state": {"method": "r²SCAN", "program": "dft", "energy_above_hull_meV_per_atom": 94, "magnetic_order": "none"}, "notes_on_the_results": {"notes": ["The plasma frequency is 3.04 eV along c, 2.49 along a and 2.23 along b, with a root mean square of 2.61. On their own k-mesh, these sums have 0.74 states per eV and atom at the Fermi level.", "The resistivity times λ is 17.1 × 10⁻¹⁶ Ω m² along c, 19.5 along a and 26.2 along b, with a harmonic mean of 20.3."]}, "run_times": {"this_property": ["r²SCAN single point with band energies, 5 runs (12 atoms, 240 k-points): from 13 s (bands at 81 k-points) to 41 s (bands at 320 k-points) on 16 vCPUs (Intel Xeon), summing to 2.3 min.", "BoltzTraP2, band interpolation and Boltzmann transport, 3 runs (12 atoms, 6 bands): from 3 s (81 irreducible k-points) to 4 s (484 irreducible k-points) on 4 vCPUs (Intel Xeon), summing to 10 s.", "Together these used 37 vCPU-minutes."]}}